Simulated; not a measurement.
{"material": "Ni₃In₇ with Pd on 2 of 6 Ni sites and Zn on 6 of 14 In sites", "family": "alloyed compounds of solder joints and wire bonds", "design": {"compound": "Ni3In7", "pad_additive": "Pd", "pad_percent": 40, "solder_additive": "Zn", "solder_percent": 40}, "formula": "Ni2PdIn4Zn3", "started_from": "a structure of the plain compound from a list of calculated crystals, copied from a like compound's, which a learned potential may have relaxed", "space_group_of_that_start": "Im-3m", "method": "r²SCAN, at 0 K, with the cell and atoms relaxed and without spin–orbit coupling", "check_against_measurements": {"summary": "For plain compounds the change of volume passed its check against diffraction, where differences between two missed by 1.6 percentage points (root mean square, 106 crystals), or 2.1 for those of Fe and Co (19). So did an additive's effect on it in alloys without Fe or Co, missing by 0.8 in 10 series. The heat was compared with calorimetry on 52 crystals, and on 11 additions, whose effects it missed by 3.7 kJ for each mole of atoms, against a bar of 2.5, and the energy above rivals is unchecked.", "properties": {"change of volume": {"bar": "missed, with an error in an additive's effect of 1.01 percentage points in alloys with Fe or Co, the only ones that missed, against a bar of 1 and 1.7 for predicting no change", "least_change_taken_as_resolved": "2.2 percentage points"}, "heat of reaction": {"bar": "missed, with an error in a change of 11 kJ for each mole of atoms, against a bar of 8 and 27 for predicting no change", "least_change_taken_as_resolved": "11.1 kJ/mol of atoms"}}}, "warnings": "The compound is in the lowest of the ordered structures that were tried, which isn't always the one that is known, and it may form only when hot or under pressure. Most measured compounds of Cu, Ni, Fe and Co give out more heat than is calculated, so a positive heat needn't mean that one doesn't form. The rivals are the elements and a list of binary compounds, calculated in the same way, with no solid solutions or ternary compounds. Phonons aren't tested.", "volume_change_on_forming_from_the_solid_elements_percent": -3.83, "heat_of_formation_kJ_per_mole_of_atoms": -16.35, "energy_above_its_rivals_kJ_per_mole_of_atoms": 11.52, "rivals_lowest_mixture_by_shares_of_the_atoms": {"Ni2In3": 0.278, "Ni2Zn11": 0.305, "NiZn": 0.084, "Pd3In7": 0.333}, "largest_move_of_an_atom_on_relaxing_angstrom": 0.29, "largest_strain_of_the_cells_shape_percent": 5.3, "passes_the_test_of_stability": false, "test_of_stability": "On relaxing, no atom moves by over 0.6 Å and the cell's shape strains by at most 12%. The crystal also lies at most 5 kJ for each mole of atoms above its rivals, or, if the compound without additives already lies above its own rivals, at most 5 kJ more than that.", "volume_cubic_angstrom_per_atom": 17.727, "density_g_per_cm3": 8.236, "structure_before_relaxing": {"cell_angstrom": [[6.303, -4.4569, 0.0], [6.303, 4.4569, 0.0], [-6.303, 0.0, 6.303]], "symbols": ["In", "In", "Zn", "In", "In", "In", "In", "In", "Zn", "Zn", "Zn", "Zn", "Zn", "In", "Pd", "Ni", "Pd", "Ni", "Ni", "Ni"], "fractional_positions": [[0.25, 0.75, 0.5], [0.32338, 0.0, 0.0], [0.67662, 0.0, 0.0], [0.75, 0.75, 0.25], [0.5, 0.5, 0.25], [0.32338, -0.0, 0.32338], [-0.0, 0.32338, 0.32338], [0.0, 0.32338, 0.0], [0.5, 0.5, 0.75], [0.67662, -0.0, 0.67662], [-0.0, 0.67662, 0.67662], [0.25, 0.25, 0.75], [0.0, 0.67662, 0.0], [0.75, 0.25, 0.5], [0.34711, 0.65289, 0.0], [0.0, 0.0, 0.34711], [0.65289, 0.34711, 0.0], [0.65289, 0.65289, 0.65289], [0.34711, 0.34711, 0.34711], [-0.0, 0.0, 0.65289]]}, "structure_after_relaxing": {"cell_angstrom": [[6.2843, -4.6963, -0.0415], [6.2843, 4.6963, -0.0415], [-6.3232, 0.0, 6.0481]], "symbols": ["In", "In", "Zn", "In", "In", "In", "In", "In", "Zn", "Zn", "Zn", "Zn", "Zn", "In", "Pd", "Ni", "Pd", "Ni", "Ni", "Ni"], "fractional_positions": [[0.26457, 0.76449, 0.52238], [0.32788, 0.0044, -0.0037], [0.70708, -0.01513, -0.00066], [0.73847, 0.73847, 0.21544], [0.49764, 0.49764, 0.24422], [0.33595, 0.01851, 0.35953], [0.01851, 0.33595, 0.35953], [0.0044, 0.32788, -0.0037], [0.49951, 0.49951, 0.74321], [0.70409, -0.03309, 0.6793], [-0.03309, 0.70409, 0.6793], [0.23601, 0.23601, 0.74885], [-0.01513, 0.70708, -0.00066], [0.76449, 0.26457, 0.52238], [0.31519, 0.63464, -0.037], [-0.00064, -0.00064, 0.35425], [0.63464, 0.31519, -0.037], [0.65202, 0.65202, 0.65726], [0.35948, 0.35948, 0.36198], [-0.01107, -0.01107, 0.63508]]}, "additives_sites": "One ordered arrangement, the lowest that the learned potential PET-MAD found on relaxing candidates. It also gave the starting volume.", "run_times": ["search of arrangements with the learned potential PET-MAD (20 atoms): 138 s on 16 vCPUs (AMD EPYC).", "r²SCAN relaxation of the cell, 2 runs (20 atoms): 1,374 to 2,256 s each on 16 vCPUs (Intel Xeon).", "r²SCAN bands in the DFT code (20 atoms): 96 s on 16 vCPUs (AMD EPYC)."]}